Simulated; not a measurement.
{"formula": "NiSn", "space_group": "Pbam", "property": "Bader charges", "method": {"name": "r²SCAN, with Bader's analysis of the density", "program": "our DFT code", "known_error": "In our tests on over 100 crystals, our DFT code's and VASP's mean charges of an element differed by 0.01 e in the median, and by about 0.3 e at most, in perchlorates, where our DFT code's match a calculation with all the electrons."}, "notes": ["Sites are numbered by element in the order of the structure's list, and are given only where an element's atoms differ by 0.05 e or more.", "A Bader charge is not an oxidation state: in a salt it's usually smaller, and in an alloy it also counts how the atoms share the space.", "Our own script averages the atoms' charges, and gives any maximum of the density on a bond between two like atoms of a non-metal or metalloid to those atoms.", "Electrons between the atoms, as in an electride, count as an atom's unless the density has a maximum there.", "The values leave out spin–orbit coupling.", "The remaining notes are on the crystal's structure and ground state.", "A real form can lie above another if it is made at high pressure or temperature. DFT can also misrank two forms, as r²SCAN puts rutile above anatase, and hcp Co above bcc."], "values": {"mean_charges_e": {"Ni": -0.36, "Sn": 0.36}, "charges_of_unlike_sites_e": {"Ni1": -0.31, "Ni2": -0.41, "Ni3": -0.37, "Ni4": -0.36, "Ni5": -0.36, "Sn1": 0.39, "Sn2": 0.34, "Sn3": 0.34, "Sn4": 0.39}, "mean_basin_volumes_Å3": {"Ni": 13.3, "Sn": 19.4}}, "structure": {"cell": {"a": 5.18, "b": 24.712, "c": 4.089}, "sites": [["Ni", "2a", 0, 0, 0], ["Ni", "2c", 0, 0.5, 0], ["Ni", "4g", 0.2249, 0.1056, 0], ["Ni", "4h", 0.0059, 0.3569, 0.5], ["Ni", "4h", 0.2262, 0.2547, 0.5], ["Sn", "4g", 0.0405, 0.711, 0], ["Sn", "4g", 0.228, 0.4097, 0], ["Sn", "4h", 0.0086, 0.1604, 0.5], ["Sn", "4h", 0.2423, 0.5387, 0.5]], "relaxed_in": "r²SCAN", "starting_structure": "a measured one from the Crystallography Open Database"}, "ground_state": {"method": "r²SCAN", "program": "our DFT code", "energy_above_hull_meV_per_atom": 18, "magnetic_order": "none"}, "notes_on_the_results": {"notes": ["The remaining notes are on the crystal's structure and ground state.", "The crystal lies 18 meV per atom above another structure of this formula, in space group P6_3/mmc."]}, "run_times": {"this_property": ["Our DFT code, r²SCAN single point with Bader charges (32 atoms, 200 k-points): 2.1 min on 16 vCPUs (AMD EPYC)."]}}